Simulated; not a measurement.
{"formula": "Pa2Os2In", "space_group": "P4/mbm", "property": "relaxed structure and formation energy", "method": {"name": "r²SCAN", "program": "dft", "known_error": "On compounds of Pa to Cm in our tests, with or without rVV10, it missed over 50 measured formation enthalpies by 0.07 to 0.08 eV per atom and 147 volumes by 2.2% on average. Its competing phases and elements may have used any of our builds. Put on one zero, their energies agreed within 0.13 meV per atom in nine of ten, but about one magnetic run in fifty ended in another state."}, "notes": ["A learned potential took the relaxation's first steps, and DFT finished it. No distortion of lower symmetry was looked for, except any that an order of spins or orbitals brings, so the crystal may be unstable against one.", "The values with spin–orbit coupling rest on a further run, with no atom moved. All the others leave it out. With Pa to Cm we haven't tested the coupling's effect on the formation energy against measurement, and it can differ much between functionals and between programs.", "The hull is built from a list of measured and predicted phases of these elements, in the same method. Most of those were relaxed by a learned potential and then loosely by DFT, which in a few left the potential's cell as it was.", "In our tests the cohesive energies of 22 transition metals missed by 0.4 eV per atom on average, and a compound carries its elements' errors in proportion.", "In our tests the cohesive energies of Th to Cm missed by up to 1 eV per atom.", "The states at the Fermi level are averaged over about 0.1 eV.", "Our list of phases has no other structure of this formula, so none was compared.", "Few compounds of Pa have been made, so a missing competing phase is likelier than usual.", "Protactinium has no stable isotope, so this crystal is radioactive.", "DFT can miss strong correlation in the 5f bands of protactinium, so the real states at the Fermi level may be quite different."], "structure": {"cell": {"a": 7.659, "c": 3.576}, "sites": [["Pa", "4g", 0.1662, 0.6662, 0], ["Os", "4h", 0.3634, 0.8634, 0.5], ["In", "2b", 0, 0, 0.5]], "relaxed_in": "r²SCAN", "before_relaxation": {"source": "a calculated one, made by putting other elements into a structure from the Materials Project or the Crystallography Open Database and relaxing it with the learned potential PET-OMat", "space_group": "P4/mbm", "cell": {"a": 7.677, "c": 3.616}, "sites": [["Pa", "4g", 0.1666, 0.6666, 0], ["Os", "4h", 0.3639, 0.8639, 0.5], ["In", "2b", 0, 0, 0.5]]}}, "values": {"formation_energy_eV_per_atom": -0.397, "energy_above_hull_meV_per_atom": 8, "cohesive_energy_eV_per_atom": 6.67, "band_gap_eV": 0.0, "states_at_fermi_level_per_eV_per_atom": 0.85, "unenhanced_sommerfeld_coefficient_mJ_per_K2_per_mol_of_atoms": 2.0, "density_g_per_cm3": 15.16, "volume_Å3_per_atom": 20.97, "magnetic_order": "none", "formation_energy_with_spin_orbit_eV_per_atom": -0.418, "band_gap_with_spin_orbit_eV": 0.0, "states_at_fermi_level_with_spin_orbit_per_eV_per_atom": 0.82, "dimensions_of_bonding": 3, "is_polar": false, "nearest_neighbours_Å": {"Pa–Os": 2.79, "Os–In": 2.97}, "neighbours": {"Pa": "6 Os (2 at 2.79 and 4 at 2.94 Å), 4 In at 3.37 Å and 3 Pa (2 at 3.58 and 1 at 3.60 Å)", "Os": "6 Pa (2 at 2.79 and 4 at 2.94 Å), 1 Os at 2.96 Å and 2 In at 2.97 Å", "In": "4 Os at 2.97 Å, 8 Pa at 3.37 Å and 2 In at 3.58 Å"}, "lowest_mixture_of_other_formulas": [{"formula": "PaOs", "space_group": "Cmcm", "share_of_atoms": 0.733, "formation_energy_eV_per_atom": -0.493, "structure_is_from": "OQMD"}, {"formula": "OsIn3", "space_group": "P4_2/mnm", "share_of_atoms": 0.133, "formation_energy_eV_per_atom": -0.07, "structure_is_by_analogy": true}, {"formula": "PaIn3", "space_group": "Pm-3m", "share_of_atoms": 0.133, "formation_energy_eV_per_atom": -0.252, "structure_is_from": "the Materials Project"}], "energy_above_that_mixture_meV_per_atom": 8}, "notes_on_the_results": {"notes": ["The formation energy is relative to tetragonal Pa, hcp Os and tetragonal In.", "The relaxed crystal is itself among the listed phases, one from Alexandria.", "No lower state came from starting with parallel or opposed spins."]}, "run_times": {"relaxation_and_ground_state": ["The learned potential PET-MAD, first guess at the structure, which DFT may not use (10 atoms): 14 s on 4 vCPUs (AMD EPYC).", "r²SCAN single point, 11 runs (10 atoms): from 6 s (160 k-points, light settings) to 18 s (160 k-points, spin-polarised, light settings) on 4 vCPUs (AMD EPYC), summing to 2.1 min.", "r²SCAN single point, 6 runs (20 atoms, 96 k-points, spin-polarised, light settings): 8 to 27 s each on 16 vCPUs, summing to 87 s.", "r²SCAN relaxation (10 atoms, 192 k-points, 5 steps): 6 s on 16 vCPUs (AMD EPYC).", "r²SCAN single point with band energies (10 atoms, 275 k-points, bands at 128 k-points): 7 s on 16 vCPUs (AMD EPYC).", "r²SCAN single point with density of states (10 atoms, 108 k-points, 864-point k-mesh for the density of states): 11 s on 4 vCPUs (AMD EPYC).", "r²SCAN+SOC single point with density of states (10 atoms, 108 k-points, 864-point k-mesh for the density of states): 15 s on 16 vCPUs (AMD EPYC).", "Together these used 41 vCPU-minutes."]}}